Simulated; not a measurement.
{"material": "amorphous Hf₈₄Nb₁₆ oxide", "family": "optical oxide films and glasses", "design": {"base": "Hf", "second": "Nb", "second_percent": 16, "third": null, "third_percent": 0, "fourth": null, "fourth_percent": 0}, "nominal_atomic_percent": {"Hf": 27.27, "Nb": 5.19, "O": 67.53}, "method": "One cell of this glass, which learned potentials quenched from the melt and DFT then relaxed. One cell's values scatter about the glass's. Springs kept the hot anions from pairing. So fast a quench leaves more disorder than a real glass has, and the composition may really crystallise or unmix. VASP then calculated the cells in r²SCAN+rVV10 at one k-point, without spin. A cell counts as relaxed if no force is over 0.15 eV/Å. A learned potential proposes how the ions follow a strain or a field, and directions in which it slides are pinned. That can leave one cell's modulus a fifth too high. The moduli are Voigt's averages, an upper bound. Neighbours are counted within 1.32 times the cation's usual distance to its three nearest anions, and their means are over the cations. The mean bond length averages each kind of bond's median. The formation energy is from the elements' crystals and molecules, whose runs had their own cutoff and k-meshes, with no correction. The electrons' responses are plain r²SCAN's. The spectrum is of independent electrons on a finer mesh, with the empty bands raised by HSE06's shift. Tauc's line is fitted where α is 30,000 to 200,000 per cm, and no gap is given where it ends well below the cells' lowest transitions. The index is at 633 nm, from ε∞ in a finite field, with that spectrum's dispersion.", "check_against_measurements": {"summary": "Against measurements on dense films and bulk glasses of oxides and oxynitrides, this method's mean error, and its root-mean-square error in a change, were: density 1% low and 5% (45 cases); Young's modulus 18% low and 21% (29 cases); index 1% high and 3% (34 cases); dielectric constant κ 3% low and 37% (76 cases); Tauc gap 13% low and 23% (31 cases, and 1 with no value). Over amorphous materials of all sorts, they were 1% high and 2% for 50 bond lengths, and 1% high and 13% for 53 coordination numbers. No formation energy or thermal conductivity was compared.", "properties": {"density": {"bar": "met", "least_change_taken_as_resolved": "12%"}, "Young's modulus": {"bar": "missed, with an error in a change of 21% (23% among films), against a bar of 11% and 64% for predicting no change", "least_change_taken_as_resolved": "26%"}, "refractive index": {"bar": "missed, with an error in a change of 4.1% among films, against a bar of 3.5% and 19% for predicting no change", "least_change_taken_as_resolved": "7%"}, "dielectric constant κ": {"bar": "missed, with an error in a change of 37% (45% among films), against a bar of 15% and 90% for predicting no change", "least_change_taken_as_resolved": "57%"}, "Tauc gap": {"bar": "missed, with an error in a change of 23%, against a bar of 9% and 39% for predicting no change", "least_change_taken_as_resolved": "26%"}, "mean bond length": {"bar": "missed, with an error in a change of 2.7% among films, against a bar of 2% and 22% for predicting no change", "least_change_taken_as_resolved": "4%"}, "mean coordination number": {"bar": "missed, with an error in a change of 13% (15% among films), against a bar of 10% and 69% for predicting no change", "least_change_taken_as_resolved": "17%"}}}, "atoms_in_the_cell": {"Hf": 27, "Nb": 6, "O": 69}, "density_g_per_cm3": 8.771, "youngs_modulus_gpa": 165.43, "mean_coordination": 6.576, "mean_bond_length_angstrom": 2.093, "formation_energy_ev_per_atom": -3.583, "bulk_modulus_gpa": 145.61, "shear_modulus_gpa": 63.11, "failures": [], "structure_from_the_learned_potential": {"cubic_cell_side_angstrom": 10.735, "positions_angstrom": {"Hf": [[8.328, 5.243, 10.188], [4.695, 6.896, 10.705], [5.772, 1.69, 6.507], [7.948, 2.377, 8.973], [2.634, 1.602, 3.6], [10.564, 0.067, 10.043], [6.114, 7.331, 7.775], [10.083, 3.368, 1.731], [7.835, 10.726, 1.31], [2.737, 9.068, 9.513], [8.804, 10.624, 6.401], [9.138, 5.696, 6.808], [5.05, 3.743, 8.826], [10.175, 8.27, 1.251], [3.972, 5.004, 2.514], [3.677, 6.895, 5.115], [0.179, 3.323, 9.281], [1.324, 6.072, 10.706], [9.1, 8.217, 8.918], [6.622, 4.594, 5.293], [10.514, 3.291, 5.13], [4.633, 10.083, 1.545], [6.617, 2.727, 2.708], [1.514, 6.551, 7.443], [0.503, 6.41, 3.868], [5.924, 10.423, 9.175], [10.367, 0.153, 3.534]], "Nb": [[1.576, 9.442, 5.785], [8.466, 8.176, 4.091], [5.13, 9.873, 5.162], [2.174, 2.174, 6.975], [7.058, 6.059, 2.203], [2.727, 1.533, 10.558]], "O": [[0.372, 5.211, 5.973], [7.646, 0.786, 10.176], [7.146, 6.177, 6.371], [1.994, 0.376, 6.733], [6.039, 0.934, 1.949], [8.654, 5.003, 1.436], [10.464, 8.468, 3.293], [9.208, 3.265, 10.56], [6.919, 7.159, 3.841], [5.063, 10.576, 7.241], [6.708, 0.139, 5.317], [10.148, 10.554, 1.452], [7.93, 6.583, 8.571], [2.001, 8.685, 7.564], [7.219, 9.02, 8.344], [0.403, 2.89, 7.108], [8.453, 1.993, 2.148], [9.417, 6.689, 4.816], [9.633, 1.328, 5.094], [3.037, 0.734, 1.669], [8.417, 7.547, 2.009], [6.805, 3.888, 9.791], [5.849, 1.75, 8.72], [10.592, 4.503, 3.407], [3.263, 8.978, 4.989], [2.554, 6.026, 3.615], [10.476, 9.744, 5.456], [3.586, 8.534, 0.676], [6.273, 3.675, 7.115], [8.382, 10.034, 3.259], [9.159, 4.299, 8.391], [9.785, 9.956, 8.12], [8.709, 4.033, 5.68], [6.263, 9.583, 0.481], [3.985, 2.754, 7.164], [4.125, 0.832, 4.884], [1.577, 10.592, 4.026], [8.08, 8.837, 5.795], [9.882, 6.777, 10.363], [0.717, 4.251, 0.483], [5.118, 5.816, 8.888], [6.766, 6.393, 0.207], [7.477, 4.577, 3.47], [5.785, 4.259, 1.756], [5.204, 9.416, 3.337], [0.979, 5.173, 8.83], [4.094, 0.06, 10.166], [4.917, 5.384, 4.439], [10.281, 7.238, 7.569], [9.893, 1.577, 8.891], [7.761, 1.4, 7.2], [2.084, 2.601, 8.899], [8.932, 9.321, 10.619], [2.563, 7.029, 9.371], [0.441, 2.038, 3.061], [6.136, 2.665, 4.647], [1.447, 7.456, 5.43], [0.788, 1.786, 0.236], [1.916, 2.76, 5.141], [5.163, 6.715, 2.001], [3.253, 5.58, 0.655], [1.771, 0.138, 9.412], [5.274, 8.048, 6.039], [3.546, 3.126, 2.796], [4.821, 8.444, 9.098], [0.82, 8.821, 10.451], [3.293, 5.977, 6.739], [0.714, 6.739, 1.789], [3.994, 2.873, 10.417]]}}, "structure_relaxed_by_dft": {"cubic_cell_side_angstrom": 10.705, "positions_angstrom": {"Hf": [[8.283, 5.235, 10.157], [4.657, 6.87, 10.684], [5.742, 1.665, 6.496], [7.904, 2.394, 8.922], [2.721, 1.6, 3.622], [10.512, 0.082, 10.002], [6.101, 7.303, 7.771], [9.958, 3.371, 1.734], [7.785, 0.039, 1.315], [2.725, 9.05, 9.465], [8.8, 10.586, 6.399], [9.123, 5.697, 6.777], [5.021, 3.729, 8.819], [10.152, 8.273, 1.255], [3.985, 4.965, 2.506], [3.67, 6.839, 5.08], [0.173, 3.316, 9.253], [1.305, 6.041, 10.681], [9.09, 8.192, 8.912], [6.633, 4.544, 5.302], [10.492, 3.281, 5.089], [4.594, 10.046, 1.538], [6.397, 2.729, 2.693], [1.523, 6.525, 7.42], [0.504, 6.395, 3.842], [5.929, 10.39, 9.167], [10.362, 0.173, 3.515]], "Nb": [[1.6, 9.415, 5.752], [8.435, 8.163, 4.069], [5.145, 9.805, 5.169], [2.182, 2.191, 6.933], [7.02, 6.046, 2.203], [2.705, 1.514, 10.524]], "O": [[0.381, 5.2, 5.955], [7.633, 0.786, 10.139], [7.122, 6.154, 6.354], [1.996, 0.386, 6.694], [5.956, 0.923, 1.905], [8.624, 5.013, 1.431], [10.451, 8.469, 3.292], [9.155, 3.252, 10.519], [6.877, 7.148, 3.833], [5.048, 10.521, 7.226], [6.703, 0.108, 5.289], [10.117, 10.564, 1.449], [7.92, 6.562, 8.543], [2.033, 8.659, 7.524], [7.209, 8.993, 8.324], [0.416, 2.888, 7.065], [8.307, 2.028, 2.124], [9.395, 6.679, 4.799], [9.616, 1.329, 5.094], [3.009, 0.764, 1.678], [8.414, 7.51, 2.017], [6.771, 3.888, 9.778], [5.8, 1.74, 8.729], [10.519, 4.514, 3.394], [3.272, 8.93, 4.94], [2.534, 5.918, 3.61], [10.473, 9.731, 5.436], [3.548, 8.506, 0.67], [6.32, 3.628, 7.148], [8.367, 10.016, 3.249], [9.135, 4.293, 8.367], [9.777, 9.922, 8.107], [8.693, 4.031, 5.65], [6.232, 9.555, 0.479], [3.99, 2.78, 7.133], [4.121, 0.829, 4.91], [1.614, 10.594, 4.008], [8.085, 8.796, 5.794], [9.859, 6.758, 10.341], [0.661, 4.236, 0.494], [5.098, 5.798, 8.877], [6.737, 6.427, 0.21], [7.4, 4.536, 3.437], [5.793, 4.336, 1.655], [5.196, 9.402, 3.326], [0.985, 5.149, 8.799], [4.07, 0.058, 10.13], [4.923, 5.347, 4.42], [10.276, 7.224, 7.553], [9.848, 1.586, 8.828], [7.699, 1.323, 7.209], [2.088, 2.592, 8.855], [8.894, 9.3, 10.608], [2.545, 7.008, 9.348], [0.407, 2.067, 3.058], [6.135, 2.63, 4.68], [1.462, 7.426, 5.403], [0.777, 1.782, 0.212], [1.945, 2.798, 5.082], [5.097, 6.701, 2.03], [3.222, 5.535, 0.668], [1.754, 0.144, 9.364], [5.259, 7.996, 6.029], [3.97, 2.999, 2.9], [4.811, 8.419, 9.079], [0.796, 8.814, 10.397], [3.304, 5.934, 6.718], [0.73, 6.747, 1.787], [3.955, 2.878, 10.423]]}}, "run_times": ["melt and quench on the learned potential PET-MAD-S 1.6 (with VASP's single points, to correct its pressure), 6 runs (98 to 102 atoms): 9,328 to 10,134 s each on 4 vCPUs (AMD EPYC).", "r²SCAN+rVV10 relaxation in VASP, 6 runs (98 to 102 atoms): 496 to 1,177 s each on 16 vCPUs (AMD EPYC).", "r²SCAN response to a field in VASP, 4 runs (98 to 102 atoms): 1,554 to 3,325 s each on 16 vCPUs (AMD EPYC).", "r²SCAN+rVV10 force constants in VASP, 4 runs (98 to 102 atoms): 588 to 1,152 s each on 16 vCPUs (AMD EPYC).", "r²SCAN+rVV10 elastic constants in VASP, 6 runs (98 to 102 atoms): 1,010 to 1,857 s each on 16 vCPUs (AMD EPYC, Intel Xeon).", "HSE06 levels in VASP, 4 runs (98 to 102 atoms): 216 to 366 s each on 16 vCPUs (AMD EPYC, Intel Xeon).", "r²SCAN optical spectrum in VASP, 4 runs (98 to 102 atoms): 672 to 1,211 s each on 16 vCPUs (AMD EPYC, Intel Xeon)."]}